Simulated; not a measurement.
{"series": "A metal's adatom takes a ligand from the terrace and desorbs (the metal and its face: Mo on Mo(110); the element that it takes: F; the atoms of that element that it already has: 1; the atoms of that element on the cell's terrace: 9)", "what_changes": "its other ligands, which are O atoms", "about": "These values are gathered from the members' own records, and the series may have further members that aren't given here. A pair of members is compared in the methods that have both. The methods disagree on it if two put it in opposite orders, each by more than any stated margin, and it's otherwise too close to tell if one is within that margin. Signs are counted likewise. A percentage is null where the mean size is within the margin. Agreement between methods doesn't show that they're right.", "quantities": [{"quantity": "the reaction energy of the ligand's uptake, to the lowest adsorbed product found, in eV", "methods_and_checks": ["Plane-wave PAW DFT on slabs in the DFT code, with no zero-point terms. A learned potential proposed the structures, r²SCAN+rVV10 converged them, and any other method is a single point on those. This sort of step hasn't been checked against measurements. In a related check of 14 measured bonds of H, O, Cl and I atoms to metals, r²SCAN+rVV10 overbound by a mean 12% (28% in the four with a halogen), where RPBE erred by 5%. RPBE has no dispersion term, so can put a state that dispersion binds, as it does a large adsorbed molecule, far too high. The methods' agreement is therefore also counted without it."], "members": [{"member": "1", "note": "Its own record lists a doubt.", "r²SCAN+rVV10": 0.47, "rev-vdW-DF2": 0.3, "RPBE": 0.13}, {"member": "2", "note": "Its own record lists a doubt. One of its adsorbed product's ligands still sits in a hollow of the terrace.", "r²SCAN+rVV10": 0.28, "rev-vdW-DF2": 0.17, "RPBE": 0.1}], "agreement": {"margin": 0.03, "all methods but RPBE": {"on_each_member's_sign": {"agree": 2, "disagree": 0}, "on_each_pair's_order": {"agree": 1, "disagree": 0}}, "all methods": {"on_each_member's_sign": {"agree": 2, "disagree": 0}, "on_each_pair's_order": {"agree": 0, "disagree": 0, "too_close_to_tell": 1}}, "rev-vdW-DF2 against r²SCAN+rVV10": {"on_each_member's_sign": {"agree": 2, "disagree": 0}, "on_each_pair's_order": {"agree": 1, "disagree": 0}, "mean_difference": -0.14, "mean_absolute_difference_as_percent_of_the_mean_size": 37.3, "mean_absolute_difference_in_changes_between_members_as_percent_of_their_mean_size": 31.6}, "RPBE against r²SCAN+rVV10": {"on_each_member's_sign": {"agree": 2, "disagree": 0}, "on_each_pair's_order": {"agree": 0, "disagree": 0, "too_close_to_tell": 1}, "mean_difference": -0.26, "mean_absolute_difference_as_percent_of_the_mean_size": 69.3, "mean_absolute_difference_in_changes_between_members_as_percent_of_their_mean_size": 84.2}}}, {"quantity": "the desorption energy of the lowest adsorbed product found, in eV", "methods_and_checks": ["Plane-wave PAW DFT on slabs in the DFT code, with no zero-point terms. A learned potential proposed the structures, r²SCAN+rVV10 converged them, and any other method is a single point on those. This sort of step hasn't been checked against measurements. In a related check of 14 measured bonds of H, O, Cl and I atoms to metals, r²SCAN+rVV10 overbound by a mean 12% (28% in the four with a halogen), where RPBE erred by 5%. RPBE has no dispersion term, so can put a state that dispersion binds, as it does a large adsorbed molecule, far too high. The methods' agreement is therefore also counted without it."], "members": [{"member": "1", "note": "Its own record lists a doubt.", "r²SCAN+rVV10": 4.18, "rev-vdW-DF2": 3.86, "RPBE": 2.32}, {"member": "2", "note": "Its own record lists a doubt. One of its adsorbed product's ligands still sits in a hollow of the terrace.", "r²SCAN+rVV10": 3.95, "rev-vdW-DF2": 3.2, "RPBE": 1.27}], "agreement": {"margin": 0.03, "all methods but RPBE": {"on_each_member's_sign": {"agree": 2, "disagree": 0}, "on_each_pair's_order": {"agree": 1, "disagree": 0}}, "all methods": {"on_each_member's_sign": {"agree": 2, "disagree": 0}, "on_each_pair's_order": {"agree": 1, "disagree": 0}}, "rev-vdW-DF2 against r²SCAN+rVV10": {"on_each_member's_sign": {"agree": 2, "disagree": 0}, "on_each_pair's_order": {"agree": 1, "disagree": 0}, "mean_difference": -0.535, "mean_absolute_difference_as_percent_of_the_mean_size": 13.2, "mean_absolute_difference_in_changes_between_members_as_percent_of_their_mean_size": 187.0}, "RPBE against r²SCAN+rVV10": {"on_each_member's_sign": {"agree": 2, "disagree": 0}, "on_each_pair's_order": {"agree": 1, "disagree": 0}, "mean_difference": -2.27, "mean_absolute_difference_as_percent_of_the_mean_size": 55.8, "mean_absolute_difference_in_changes_between_members_as_percent_of_their_mean_size": 356.5}}}, {"quantity": "the reaction energy, to the product in the gas, in eV", "methods_and_checks": ["Plane-wave PAW DFT on slabs in the DFT code, with no zero-point terms. A learned potential proposed the structures, r²SCAN+rVV10 converged them, and any other method is a single point on those. This sort of step hasn't been checked against measurements. In a related check of 14 measured bonds of H, O, Cl and I atoms to metals, r²SCAN+rVV10 overbound by a mean 12% (28% in the four with a halogen), where RPBE erred by 5%. RPBE has no dispersion term, so can put a state that dispersion binds, as it does a large adsorbed molecule, far too high. The methods' agreement is therefore also counted without it."], "members": [{"member": "1", "note": "Its own record lists a doubt.", "r²SCAN+rVV10": 4.65, "rev-vdW-DF2": 4.16, "RPBE": 2.45}, {"member": "2", "note": "Its own record lists a doubt. One of its adsorbed product's ligands still sits in a hollow of the terrace.", "r²SCAN+rVV10": 4.24, "rev-vdW-DF2": 3.37, "RPBE": 1.37}], "agreement": {"margin": 0.03, "all methods but RPBE": {"on_each_member's_sign": {"agree": 2, "disagree": 0}, "on_each_pair's_order": {"agree": 1, "disagree": 0}}, "all methods": {"on_each_member's_sign": {"agree": 2, "disagree": 0}, "on_each_pair's_order": {"agree": 1, "disagree": 0}}, "rev-vdW-DF2 against r²SCAN+rVV10": {"on_each_member's_sign": {"agree": 2, "disagree": 0}, "on_each_pair's_order": {"agree": 1, "disagree": 0}, "mean_difference": -0.68, "mean_absolute_difference_as_percent_of_the_mean_size": 15.3, "mean_absolute_difference_in_changes_between_members_as_percent_of_their_mean_size": 92.7}, "RPBE against r²SCAN+rVV10": {"on_each_member's_sign": {"agree": 2, "disagree": 0}, "on_each_pair's_order": {"agree": 1, "disagree": 0}, "mean_difference": -2.54, "mean_absolute_difference_as_percent_of_the_mean_size": 57.0, "mean_absolute_difference_in_changes_between_members_as_percent_of_their_mean_size": 163.4}}}]}